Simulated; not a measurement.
{"formula": "La2Pd4Ga3Al", "space_group": "P-4m2", "property": "relaxed structure and formation energy", "method": {"name": "r²SCAN", "program": "dft", "known_error": "On alloys and other crystals with few anions or none in our tests, it missed measured formation enthalpies by 0.05 eV per atom and volumes by 1.5% on average. Its competing phases and elements may have used any of our builds. Put on one zero, their energies agreed within 0.13 meV per atom in nine of ten, but about one magnetic run in fifty ended in another state."}, "notes": ["A learned potential took the relaxation's first steps, and DFT finished it. No distortion of lower symmetry was looked for, except any that an order of spins or orbitals brings, so the crystal may be unstable against one.", "The hull is built from a list of measured and predicted phases of these elements, in the same method. Most of those were relaxed by a learned potential and then loosely by DFT, which in a few left the potential's cell as it was.", "In our tests the cohesive energies of 22 transition metals missed by 0.4 eV per atom on average, and a compound carries its elements' errors in proportion.", "The states at the Fermi level are averaged over about 0.1 eV.", "A label such as Pd1 counts that element's sites, in the structure's order.", "Our list of phases has no other structure of this formula, so none was compared."], "structure": {"cell": {"a": 4.399, "c": 10.138}, "sites": [["La", "2g", 0, 0.5, 0.2484], ["Pd", "1a", 0, 0, 0], ["Pd", "1b", 0.5, 0.5, 0], ["Pd", "2g", 0, 0.5, 0.6283], ["Ga", "1c", 0.5, 0.5, 0.5], ["Ga", "2g", 0, 0.5, 0.876], ["Al", "1d", 0, 0, 0.5]], "relaxed_in": "r²SCAN", "before_relaxation": {"source": "a calculated one from the Alexandria database", "space_group": "P-4m2", "cell": {"a": 4.394, "c": 10.325}, "sites": [["La", "2g", 0, 0.5, 0.2508], ["Pd", "1a", 0, 0, 0], ["Pd", "1b", 0.5, 0.5, 0], ["Pd", "2g", 0, 0.5, 0.6285], ["Ga", "1c", 0.5, 0.5, 0.5], ["Ga", "2g", 0, 0.5, 0.8736], ["Al", "1d", 0, 0, 0.5]]}}, "values": {"formation_energy_eV_per_atom": -0.877, "energy_above_hull_meV_per_atom": 11, "cohesive_energy_eV_per_atom": 4.51, "band_gap_eV": 0.0, "states_at_fermi_level_per_eV_per_atom": 0.68, "unenhanced_sommerfeld_coefficient_mJ_per_K2_per_mol_of_atoms": 1.61, "density_g_per_cm3": 7.95, "volume_Å3_per_atom": 19.62, "magnetic_order": "none", "dimensions_of_bonding": 3, "is_polar": false, "nearest_neighbours_Å": {"Pd–Ga": 2.51, "Pd–Al": 2.56, "La–Pd": 3.34}, "neighbours": {"La": "8 Pd (4 at 3.34 and 4 at 3.35 Å), 6 Ga (4 at 3.36 and 2 at 3.37 Å) and 2 Al at 3.37 Å", "Pd1 and Pd2": "4 Ga at 2.53 Å, 4 Pd at 3.11 Å and 4 La at 3.34 Å [distorted cuboctahedron]", "Pd3": "3 Ga (1 at 2.51 and 2 at 2.56 Å), 2 Al at 2.56 Å and 4 La at 3.35 Å", "Ga1": "4 Pd at 2.56 Å, 4 Al at 3.11 Å and 4 La at 3.37 Å", "Ga2": "5 Pd (1 at 2.51 and 4 at 2.53 Å) and 4 La at 3.36 Å", "Al": "4 Pd at 2.56 Å, 4 Ga at 3.11 Å and 4 La at 3.37 Å"}, "shortest_distances_of_other_pairs_Å": {"Ga–Ga": 4.0}, "lowest_mixture_of_other_formulas": [{"formula": "La3Pd4Ga4", "space_group": "Immm", "share_of_atoms": 0.55, "formation_energy_eV_per_atom": -0.882, "structure_is_by_analogy": true}, {"formula": "LaPd2Ga2", "space_group": "P4/nmm", "share_of_atoms": 0.25, "formation_energy_eV_per_atom": -0.87, "structure_is_from": "the Materials Project"}, {"formula": "PdAl", "space_group": "P2_13", "share_of_atoms": 0.2, "formation_energy_eV_per_atom": -0.926, "structure_is_from": "the Materials Project"}], "energy_above_that_mixture_meV_per_atom": 11}, "notes_on_the_results": {"notes": ["The formation energy is relative to double hcp La, fcc Pd (ferromagnetic in r²SCAN, unlike the real metal; the moments lower that metal by about 10 meV per Pd atom), α-Ga and fcc Al.", "No lower state came from starting with parallel or opposed spins."]}, "run_times": {"relaxation_and_ground_state": ["The learned potential PET-MAD, first guess at the structure, which DFT may not use (10 atoms): 10 s on 4 vCPUs (AMD EPYC).", "r²SCAN single point, 8 runs (10 atoms): from 12 s (196 k-points, light settings) to 33 s (192 k-points, spin-polarised, light settings) on 4 vCPUs (AMD EPYC), summing to 2.9 min.", "r²SCAN single point, 4 runs (20 atoms, spin-polarised, light settings): from 18 s (98 k-points) to 31 s (96 k-points) on 16 vCPUs (AMD EPYC), summing to 1.7 min.", "r²SCAN relaxation (10 atoms, 196 k-points, 5 steps): 20 s on 4 vCPUs (AMD EPYC).", "r²SCAN single point with band energies (10 atoms, 256 k-points, bands at 115 k-points): 12 s on 16 vCPUs (AMD EPYC).", "Together these used 44 vCPU-minutes."]}}